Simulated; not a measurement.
{"formula": "Ca3Co(CN)3", "space_group": "P6_3/m", "property": "relaxed structure and formation energy", "method": {"name": "r²SCAN", "program": "dft", "known_error": "On compounds other than oxides and halides in our tests, it missed measured formation enthalpies by 0.06 eV per atom and volumes by 1.6% on average. Its competing phases and elements may have used any of our builds. Put on one zero, their energies agreed within 0.13 meV per atom in nine of ten, but about one magnetic run in fifty ended in another state."}, "notes": ["A learned potential took the relaxation's first steps, and DFT finished it. No distortion of lower symmetry was looked for, except any that an order of spins or orbitals brings, so the crystal may be unstable against one.", "The hull is built from a list of measured and predicted phases of these elements, in the same method. Most of those were relaxed by a learned potential and then loosely by DFT, which in a few left the potential's cell as it was.", "In our tests the cohesive energies of 22 transition metals missed by 0.4 eV per atom on average, and a compound carries its elements' errors in proportion.", "Our list of phases has no other structure of this formula, so none was compared.", "The gap in r²SCAN is typically 20 to 30% too narrow, by our tests."], "structure": {"cell": {"a": 8.342, "c": 5.039}, "sites": [["Ca", "6h", 0.3622, 0.0591, 0.25], ["Co", "2c", "1/3", "2/3", 0.25], ["C", "6h", 0.1417, 0.6953, 0.25], ["N", "6h", 0.0161, 0.7328, 0.25]], "relaxed_in": "r²SCAN", "before_relaxation": {"source": "a guess, made by putting other elements into another crystal's structure, and relaxing or resizing it with learned potentials", "space_group": "P6_3/m", "cell": {"a": 8.356, "c": 5.068}, "sites": [["Ca", "6h", 0.3662, 0.0572, 0.25], ["Co", "2c", "1/3", "2/3", 0.25], ["C", "6h", 0.1401, 0.6934, 0.25], ["N", "6h", 0.007, 0.7201, 0.25]]}}, "values": {"formation_energy_eV_per_atom": -0.726, "energy_above_hull_meV_per_atom": 0, "cohesive_energy_eV_per_atom": 5.54, "band_gap_eV": 1.19, "gap_is_direct": false, "least_direct_gap_eV": 1.57, "density_g_per_cm3": 2.81, "volume_Å3_per_atom": 15.18, "magnetic_order": "none", "dimensions_of_bonding": 3, "is_polar": false, "nearest_neighbours_Å": {"C–N": 1.23, "Co–C": 1.73, "Ca–N": 2.37}, "neighbours": {"Ca": "4 N (1 at 2.37, 2 at 2.58 and 1 at 2.81 Å) and 4 C (2 at 2.61, 1 at 2.65 and 1 at 2.83 Å) [1 more N at 3.32 Å]", "Co": "3 C at 1.73 Å [CoC₃ trigonal plane]", "C": "1 N at 1.23 Å, 1 Co at 1.73 Å (N–C–Co 174°) and 4 Ca (2 at 2.61, 1 at 2.65 and 1 at 2.83 Å)", "N": "1 C at 1.23 Å and 4 Ca (1 at 2.37, 2 at 2.58 and 1 at 2.81 Å)"}, "shortest_distances_of_other_pairs_Å": {"Ca–Co": 3.16, "Ca–Ca": 3.77}, "lowest_mixture_of_other_formulas": [{"formula": "CaCN2", "space_group": "R-3m", "share_of_atoms": 0.45, "formation_energy_eV_per_atom": -1.025, "structure_is_from": "the Materials Project"}, {"formula": "Ca2C3", "space_group": "C2/m", "share_of_atoms": 0.281, "formation_energy_eV_per_atom": -0.28, "structure_is_from": "our own calculations"}, {"formula": "Ca4(CN2)N2", "space_group": "Pnma", "share_of_atoms": 0.169, "formation_energy_eV_per_atom": -1.01, "structure_is_from": "the Materials Project"}, {"formula": "Co", "share_of_atoms": 0.1}], "energy_above_that_mixture_meV_per_atom": -16}, "notes_on_the_results": {"notes": ["Through its 4 N, Ca shares edges with 4 Ca, and corners with 4 Ca (Ca–N–Ca 140 to 154°). That count leaves out Co and C.", "The formation energy is relative to fcc Ca, ferromagnetic fcc Co (lower in r²SCAN than its usual form), graphite and N₂ molecules.", "The relaxed crystal is itself among the listed phases, one built by analogy with a form of Sr₃CoC₃N₃.", "No moments survive from a start with parallel spins.", "The band gap is indirect, from a point near k = (0.3, 0.3, 0.26) to Γ. The least direct gap lies at Γ. Here k is in the reciprocal axes of the conventional cell."]}, "run_times": {"relaxation_and_ground_state": ["The learned potential PET-OMat, first guess at the structure, which DFT may not use (20 atoms): 8 s on 4 vCPUs (AMD EPYC).", "r²SCAN single point, 3 runs (20 atoms): from 16 s (200 k-points) to 18 s (45 k-points, spin-polarised) on 4 vCPUs (AMD EPYC), summing to 51 s.", "r²SCAN relaxation (20 atoms, 45 k-points, 7 steps): 9 s on 16 vCPUs (AMD EPYC).", "r²SCAN single point with band energies (20 atoms, 45 k-points, bands at 53 k-points): 9 s on 16 vCPUs (AMD EPYC).", "r²SCAN single point with band energies, 2 runs (20 atoms, 45 k-points): 17 s (bands at 21 k-points) and 20 s (bands at 25 k-points) on 4 vCPUs (AMD EPYC).", "Together these used 11 vCPU-minutes."]}}